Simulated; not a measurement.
{"formula": "Zn2GeO4", "space_group": "R-3", "property": "orbital make-up of the electronic states", "method": {"name": "r²SCAN, with Löwdin's projections of the states", "program": "our DFT code", "known_error": "In our tests on 61 crystals, our DFT code and VASP agreed within 0.05 eV on a centre and 1 point on a share nine times in ten, but another choice of orbitals often changes a share by 10 to 60% of itself, and typically moves a centre by 0.1 eV, or by 0.3 for an early metal's d and 0.7 for a metal's p."}, "notes": ["Our DFT code projects the states on free atoms' orbitals, made orthogonal by Löwdin's method, and our own script averages over energy, so counts and shares are approximate.", "A shell's centre is the mean energy of the middle 80% of its filled states, over all its element's atoms, and its marks are the means around their 10% and 90% points. Its count includes its share of the bonds, so a formally empty shell has one too.", "What a shell has below the lowest energy that is counted, as in the 2s bands of N, O and F, is left out, so its count can be short.", "In our tests against measurement (in arXiv:1505.05245 and arXiv:2007.11150), r²SCAN put the d states of Zn and Cd 1.6 to 3.2 eV too high.", "Energies are from the valence-band top, and states are counted down to −12 eV, or −17 for Zn 3d and Ge 4s. A shell may have gaps between its marks, so its centre is a mean and needn't be a level. Weight in a distant band can pull a mark far out, and the centre too.", "The shares of the highest filled and the lowest empty state are means over any states that are degenerate with them. Those within 0.3 eV can differ, since a flatter band nearby can outweigh that state.", "The remaining notes are on the crystal's structure and ground state.", "A real form can lie above another if it is made at high pressure or temperature. DFT can also misrank two forms, as r²SCAN puts rutile above anatase, and hcp Co above bcc.", "The gap in r²SCAN is typically 20 to 30% too narrow, by our tests."], "caution": "Some of these results are doubtful; see the notes after them.", "structure": {"cell": {"a": 14.25, "c": 9.515}, "sites": [["Zn", "18f", 0.0215, 0.2118, 0.0843], ["Zn", "18f", 0.0244, 0.2153, 0.4172], ["Ge", "18f", 0.0197, 0.2143, 0.7499], ["O", "18f", 0.0026, 0.3279, 0.7484], ["O", "18f", 0.0844, 0.2089, 0.9037], ["O", "18f", 0.0878, 0.2107, 0.5976], ["O", "18f", 0.1015, 0.214, 0.2501]], "relaxed_in": "r²SCAN", "starting_structure": "a measured one from the Crystallography Open Database"}, "values": {"filled_shells": {"Zn 3d": {"electrons_per_atom": 9.9, "centre_eV": -3.89, "lower_mark_eV": -5.1, "upper_mark_eV": -1.6}, "Ge 4s": {"electrons_per_atom": 0.5, "centre_eV": -7.31, "lower_mark_eV": -7.5, "upper_mark_eV": -4.4}, "Ge 4p": {"electrons_per_atom": 1.0, "centre_eV": -4.11, "lower_mark_eV": -5.6, "upper_mark_eV": -1.7}, "O 2p": {"electrons_per_atom": 5.2, "centre_eV": -2.58, "lower_mark_eV": -5.8, "upper_mark_eV": -0.4}}, "shares_within_0.3_eV_of_the_valence_band_top_percent": {"O 2p": 81, "Zn 3d": 17, "the rest": 2}, "shares_within_0.3_eV_of_the_conduction_band_bottom_percent": {"Ge 4s": 15, "O 2p": 5, "the rest": 79}, "shares_of_the_highest_filled_state_percent": {"O 2p": 86, "Zn 3d": 13, "the rest": 1}, "shares_of_the_lowest_empty_state_percent": {"Ge 4s": 15, "O 2p": 1, "the rest": 83}}, "ground_state": {"method": "r²SCAN", "program": "our DFT code", "energy_above_hull_meV_per_atom": 8, "magnetic_order": "none"}, "notes_on_the_results": {"notes": ["The rest of the states lies in shells that aren't named, such as most elements' outer s, or in no orbital, as between the atoms. At the conduction-band bottom it is so large that the named shells are a poor description. Most metals' empty p shells aren't projected on, so their neighbours' counts and shares take in part of that weight.", "The remaining notes are on the crystal's structure and ground state.", "The crystal lies 8 meV per atom above another structure of this formula, one from Alexandria in space group P4_122."]}, "run_times": {"this_property": ["Our DFT code, r²SCAN single point with density of states (42 atoms, 4×4×4 k-mesh, 8×8×8 k-mesh for the density of states): 68 s on 16 vCPUs (AMD EPYC)."]}}